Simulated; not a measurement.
{"material": "PbHf₀.₅Ge₀.₅O₃/BaHf₀.₅Ti₀.₅O₃ on NdScO₃(001)", "family": "junctions of perovskite oxides", "design": {"substrate": "NdScO3", "face": "001", "first": "PbHf0.5Ge0.5O3", "second": "BaHf0.5Ti0.5O3"}, "junction": "PbHf₀.₅Ge₀.₅O₃/BaHf₀.₅Ti₀.₅O₃ on NdScO₃(001)", "structure": "perovskite", "substrate": "NdScO₃", "face": "(001)", "method": {"program": "dft", "version": "0.2.0 for most permittivities and relaxations of superlattices", "settings": "PAW at 520 eV. Each layer is relaxed in r²SCAN as a strained bulk crystal. Its band edges are those of a dielectric-dependent hybrid, which is PBE0 with its share of exact exchange set once to the inverse of the layer's electronic permittivity in r²SCAN. r²SCAN adds the shifts from a finer k-mesh and from spin–orbit coupling. The potentials at the atoms of an r²SCAN superlattice line up the two layers, whose middles are held while the interfaces relax, and the barriers are the mean of its two interfaces'."}, "check_against_measurements": {"summary": "The barrier for holes was compared with five measured junctions (Schafranek et al., 2011; Treske et al., 2015; Baniecki et al., 2017; Kim et al., 2019; Hoffmann et al., 2026), which are too few for a verdict. Two of the five are photoemission values that their authors think 0.3 and 0.4 eV too small, and two more junctions were left out since laboratories disagree. Its mean error was 0.58 eV in a value, more than the measured values' mean size of 0.34 eV, and 0.43 eV in a change between two junctions, which beats predicting no change (0.73 eV) only through one of the five. Two barriers calculated as 1.1 eV were measured as 0.16 and 0.30 eV, and one calculated as −0.54 eV as 0.15 eV. HSE06, which hadn't been chosen beforehand, did better on the same five, with 0.37 eV in a value and 0.16 eV in a change. The barrier for electrons did worse than predicting no change, with a mean error of 1.2 eV on six junctions, whose values were derived from valence offsets and gaps, or from tunnelling fits that their authors call underestimates (Kim et al., 2017 and 2019; Cho et al., 2021). Alloys and the gaps are unchecked.", "properties": {"barrier for holes": {"bar": "missed, with too few cases, an error in a change of 0.43 eV, against a bar of 0.35 and 0.73 for predicting no change, and an error in a value of 0.58 eV, against a bar of 0.17", "least_change_taken_as_resolved": "0.75 eV"}}, "failed": {"barrier for electrons": "an error in a change of 0.83 eV, against a bar of 0.13 and 0.27 for predicting no change"}}, "warnings": "An alloy is one small ordered cell, the interfaces are undoped, and the atoms don't vibrate. Whether a layer could be grown, or would relax its strain, separate or take another structure, is untested. Each bulk layer keeps a centre of inversion, so a ferroelectric is calculated unpolarised. The superlattice's free planes can polarise. In five junctions with a titanate, barring their moves in the plane changed the r²SCAN line-up by up to 0.05 eV. Relaxed in the DFT code's r²SCAN, eleven alloys' lattice constants lay from 0.1% below to 0.8% above the interpolated ones, so an alloy's strains can be out by that much. Two B cations in equal amounts are in rock-salt order, whose gap may be far from a random alloy's. The layers share an AO plane at one interface and a BO₂ plane at the other, and the barriers are the mean of the two. Those planes leave no charge even where the cations' valences differ, so any electron gas is left out.", "definitions": "The barrier for electrons is the second layer's conduction edge less the first's, and that for holes is the first's valence edge less the second's. Of the four methods, the last is the result, and the only one that the check against measurements speaks of. The substrate only sets the lattice in the plane. Strain is positive under tension, against a lattice that in an alloy is interpolated linearly between calculated ones.", "barriers_from_the_first_layer_into_the_second_eV": {"r²SCAN": {"electrons": -0.54, "holes": 0.492}, "HSE06": {"electrons": -0.259, "holes": 0.739}, "dielectric-dependent hybrid": {"electrons": -0.207, "holes": 0.835}, "that hybrid with spin–orbit coupling": {"electrons": 0.167, "holes": 0.824}}, "calculated_alignment": "straddling (type I)", "layers": [{"material": "PbHf₀.₅Ge₀.₅O₃", "is_an_ordered_model_of_an_alloy": true, "strains_along_the_cell_vectors_in_the_plane_percent": [1.09, 1.09], "principal_strains_in_the_plane_percent": [1.09, 1.09], "strain_along_the_growth_percent": -1.14, "mean_bonds_A": {"Hf–O": 2.084, "Ge–O": 1.915}, "mean_B_O_B_angles_degrees": {"in the plane": 172.9, "across the plane": 170.7}, "electronic_permittivity_r2scan": 5.84, "share_of_exact_exchange": 0.171, "orbitals_of_the_edges_r2scan": {"valence": {"O 2p": 0.752, "Pb 6s": 0.242}, "conduction": {"O 2s": 0.161, "O 2p": 0.036, "Hf 5d": 0.021, "Pb 6p": 0.774}}, "gap_eV": {"r²SCAN": 2.953, "HSE06": 3.521, "dielectric-dependent hybrid": 3.645, "that hybrid with spin–orbit coupling": 3.257}, "structure_before_relaxing_A": {"symbols": ["O", "O", "O", "O", "O", "O", "O", "O", "O", "O", "O", "O", "Hf", "Ge", "Ge", "Hf", "Pb", "Pb", "Pb", "Pb"], "cell": [[5.683, 0.0, 0.0], [0.0, 5.683, 0.0], [0.0, 0.0, 7.899683]], "positions": [[1.278675, 1.562825, -0.197485], [4.120175, 1.278675, 0.197485], [1.562825, 4.404325, -0.197485], [4.404325, 4.120175, 0.197485], [0.28416, 0.0, 1.974921], [2.55734, 2.8415, 1.974921], [1.278675, 1.562825, 4.147326], [4.120175, 1.278675, 3.752357], [1.562825, 4.404325, 4.147326], [4.404325, 4.120175, 3.752357], [-0.28416, 0.0, 5.924762], [3.12566, 2.8415, 5.924762], [0.0, 0.0, 0.0], [2.8415, 2.8415, 0.0], [0.0, 0.0, 3.949842], [2.8415, 2.8415, 3.949842], [2.8415, 0.0, 1.974921], [0.0, 2.8415, 1.974921], [2.8415, 0.0, 5.924762], [0.0, 2.8415, 5.924762]]}, "structure_after_relaxing_A": {"symbols": ["O", "O", "O", "O", "O", "O", "O", "O", "O", "O", "O", "O", "Hf", "Ge", "Ge", "Hf", "Pb", "Pb", "Pb", "Pb"], "cell": [[5.683, 0.0, 0.0], [0.0, 5.683, 0.0], [-0.019445, 0.0, 7.860715]], "positions": [[1.459537, 1.47791, 7.735343], [4.200921, 1.474906, 0.125035], [1.462634, 4.208094, 7.73568], [4.204018, 4.20509, 0.125372], [0.154324, -0.0006, 2.056165], [2.677454, 2.8409, 1.874193], [1.349699, 1.366594, 4.055393], [4.310759, 1.36359, 3.804985], [1.352796, 4.31941, 4.05573], [4.313856, 4.316406, 3.805322], [5.509231, 0.0006, 5.80455], [2.986101, 2.8421, 5.986523], [-0.0, 0.0, -0.0], [2.8415, 2.8415, 0.0], [-0.009722, 0.0, 3.930358], [2.831778, 2.8415, 3.930358], [2.862385, 0.001275, 1.961338], [-0.030608, 2.842775, 1.96902], [2.80117, -0.001275, 5.899377], [0.011163, 2.840225, 5.891695]]}}, {"material": "BaHf₀.₅Ti₀.₅O₃", "is_an_ordered_model_of_an_alloy": true, "strains_along_the_cell_vectors_in_the_plane_percent": [-1.64, -1.64], "principal_strains_in_the_plane_percent": [-1.64, -1.64], "strain_along_the_growth_percent": 0.96, "mean_bonds_A": {"Hf–O": 2.079, "Ti–O": 1.975}, "mean_B_O_B_angles_degrees": {"in the plane": 180.0, "across the plane": 180.0}, "electronic_permittivity_r2scan": 5.03, "share_of_exact_exchange": 0.199, "orbitals_of_the_edges_r2scan": {"valence": {"O 2p": 1.0}, "conduction": {"O 2p": 0.02, "Hf 5d": 0.26, "Ti 3d": 0.718}}, "gap_eV": {"r²SCAN": 2.904, "HSE06": 4.002, "dielectric-dependent hybrid": 4.274, "that hybrid with spin–orbit coupling": 4.248}, "structure_before_relaxing_A": {"symbols": ["O", "O", "O", "O", "O", "O", "O", "O", "O", "O", "O", "O", "Hf", "Ti", "Ti", "Hf", "Ba", "Ba", "Ba", "Ba"], "cell": [[5.683, 0.0, 0.0], [0.0, 5.683, 0.0], [0.0, 0.0, 8.252683]], "positions": [[1.278675, 1.562825, -0.206325], [4.120175, 1.278675, 0.206325], [1.562825, 4.404325, -0.206325], [4.404325, 4.120175, 0.206325], [0.284139, 0.0, 2.063171], [2.557361, 2.8415, 2.063171], [1.278675, 1.562825, 4.332667], [4.120175, 1.278675, 3.920016], [1.562825, 4.404325, 4.332667], [4.404325, 4.120175, 3.920016], [-0.284139, 0.0, 6.189512], [3.125639, 2.8415, 6.189512], [0.0, 0.0, 0.0], [2.8415, 2.8415, 0.0], [0.0, 0.0, 4.126341], [2.8415, 2.8415, 4.126341], [2.8415, 0.0, 2.063171], [0.0, 2.8415, 2.063171], [2.8415, 0.0, 6.189512], [0.0, 2.8415, 6.189512]]}, "structure_after_relaxing_A": {"symbols": ["O", "O", "O", "O", "O", "O", "O", "O", "O", "O", "O", "O", "Hf", "Ti", "Ti", "Hf", "Ba", "Ba", "Ba", "Ba"], "cell": [[5.683, 0.0, 0.0], [0.0, 5.683, 0.0], [6.3e-05, 0.0, 8.249366]], "positions": [[1.460297, 1.460181, 8.249341], [4.222815, 1.46024, 2.7e-05], [1.460248, 4.22276, 8.249339], [4.222766, 4.222819, 2.6e-05], [6.5e-05, 7e-06, 2.106057], [2.841467, 2.841507, 2.018626], [1.381347, 1.38126, 4.12471], [4.301766, 1.381319, 4.124658], [1.381298, 4.301681, 4.124709], [4.301717, 4.30174, 4.124656], [5.682998, -7e-06, 6.143309], [2.841596, 2.841493, 6.23074], [0.0, -0.0, -0.0], [2.8415, 2.8415, -0.0], [3.2e-05, -0.0, 4.124683], [2.841532, 2.8415, 4.124683], [2.841525, 4e-06, 2.06234], [6e-06, 2.841504, 2.062343], [2.841538, -4e-06, 6.187026], [5.7e-05, 2.841496, 6.187023]]}}], "superlattice": {"thicknesses_A": {"BaHf₀.₅Ti₀.₅O₃": 22.7, "PbHf₀.₅Ge₀.₅O₃": 25.5}, "atoms_held": [1, 3, 6, 8, 11, 14, 17, 20, 23, 26, 29, 31, 34, 36, 39, 42, 45, 48, 51, 53, 56, 59, 63, 66, 70, 73, 76, 79, 82, 85, 89, 92, 95, 98, 102, 105, 108, 111, 115, 118], "structure_before_relaxing_A": {"symbols": ["O", "O", "O", "O", "O", "O", "O", "O", "O", "O", "O", "O", "O", "O", "O", "O", "O", "O", "O", "O", "O", "O", "O", "O", "O", "O", "O", "O", "O", "O", "O", "O", "O", "Hf", "Hf", "Hf", "Ti", "Ti", "Ti", "Ti", "Ti", "Hf", "Hf", "Hf", "Ba", "Ba", "Ba", "Ba", "Ba", "Ba", "Ba", "Ba", "Ba", "Ba", "Ba", "O", "O", "O", "O", "O", "O", "O", "O", "O", "O", "O", "O", "O", "O", "O", "O", "O", "O", "O", "O", "O", "O", "O", "O", "O", "O", "O", "O", "O", "O", "O", "O", "O", "O", "O", "O", "O", "O", "O", "Hf", "Hf", "Hf", "Ge", "Ge", "Ge", "Ge", "Ge", "Ge", "Ge", "Hf", "Hf", "Hf", "Pb", "Pb", "Pb", "Pb", "Pb", "Pb", "Pb", "Pb", "Pb", "Pb", "Pb", "Pb", "Pb"], "cell": [[5.683, 0.0, 0.0], [0.0, 5.683, 0.0], [-0.063023, 0.0, 48.23308]], "positions": [[1.397211, 1.460181, 48.233055], [1.460297, 1.460181, 8.249341], [1.46036, 1.460181, 16.498707], [4.222878, 1.46024, 8.249393], [4.222941, 1.46024, 16.498759], [1.397162, 4.22276, 48.233053], [1.460248, 4.22276, 8.249339], [1.460311, 4.22276, 16.498705], [4.222829, 4.222819, 8.249392], [4.222892, 4.222819, 16.498758], [6.5e-05, 7e-06, 2.106057], [0.000128, 7e-06, 10.355423], [0.000191, 7e-06, 18.604789], [2.841467, 2.841507, 2.018626], [2.84153, 2.841507, 10.267992], [2.841593, 2.841507, 18.517358], [1.381347, 1.38126, 4.12471], [1.38141, 1.38126, 12.374076], [1.381473, 1.38126, 20.623442], [4.301766, 1.381319, 4.124658], [4.301829, 1.381319, 12.374024], [4.301892, 1.381319, 20.62339], [1.381298, 4.301681, 4.124709], [1.381361, 4.301681, 12.374075], [1.381424, 4.301681, 20.623441], [4.301717, 4.30174, 4.124656], [4.30178, 4.30174, 12.374022], [4.301843, 4.30174, 20.623388], [-2e-06, 5.682993, 6.143309], [6.1e-05, 5.682993, 14.392675], [2.841596, 2.841493, 6.23074], [2.841659, 2.841493, 14.480106], [2.841722, 2.841493, 22.729472], [-0.0, 0.0, -0.0], [6.3e-05, 0.0, 8.249366], [0.000126, 0.0, 16.498732], [2.841563, 2.8415, 8.249366], [2.841626, 2.8415, 16.498732], [3.2e-05, 0.0, 4.124683], [9.5e-05, 0.0, 12.374049], [0.000158, 0.0, 20.623415], [2.841532, 2.8415, 4.124683], [2.841595, 2.8415, 12.374049], [2.841658, 2.8415, 20.623415], [2.841525, 4e-06, 2.06234], [2.841588, 4e-06, 10.311706], [2.841651, 4e-06, 18.561072], [6e-06, 2.841504, 2.062343], [6.9e-05, 2.841504, 10.311709], [0.000132, 2.841504, 18.561075], [2.841538, 5.682996, 6.187026], [2.841601, 5.682996, 14.436392], [5.7e-05, 2.841496, 6.187023], [0.00012, 2.841496, 14.436389], [0.000183, 2.841496, 22.685755], [1.474294, 1.47791, 24.525563], [1.454849, 1.47791, 32.386278], [1.435404, 1.47791, 40.246993], [4.196233, 1.474906, 24.77597], [4.176788, 1.474906, 32.636685], [4.157343, 1.474906, 40.4974], [4.200921, 1.474906, 0.125035], [1.477391, 4.208094, 24.5259], [1.457946, 4.208094, 32.386615], [1.438501, 4.208094, 40.24733], [4.19933, 4.20509, 24.776307], [4.179885, 4.20509, 32.637022], [4.16044, 4.20509, 40.497737], [4.204018, 4.20509, 0.125372], [0.149636, 5.6824, 26.7071], [0.130191, 5.6824, 34.567815], [0.110746, 5.6824, 42.42853], [2.672766, 2.8409, 26.525128], [2.653321, 2.8409, 34.385843], [2.633876, 2.8409, 42.246558], [1.345011, 1.366594, 28.706328], [1.325566, 1.366594, 36.567043], [1.306121, 1.366594, 44.427758], [4.306071, 1.36359, 28.45592], [4.286626, 1.36359, 36.316635], [4.267181, 1.36359, 44.17735], [1.348108, 4.31941, 28.706665], [1.328663, 4.31941, 36.56738], [1.309218, 4.31941, 44.428095], [4.309168, 4.316406, 28.456257], [4.289723, 4.316406, 36.316972], [4.270278, 4.316406, 44.177687], [5.523988, 0.0006, 22.59477], [5.504543, 0.0006, 30.455485], [5.485098, 0.0006, 38.3162], [5.465653, 0.0006, 46.176915], [2.981413, 2.8421, 30.637458], [2.961968, 2.8421, 38.498173], [2.942523, 2.8421, 46.358888], [-0.004688, -0.0, 24.650935], [-0.024133, -0.0, 32.51165], [-0.043578, -0.0, 40.372365], [2.836812, 2.8415, 24.650935], [2.817367, 2.8415, 32.51165], [2.797922, 2.8415, 40.372365], [2.8415, 2.8415, -0.0], [-0.01441, -0.0, 28.581293], [-0.033855, -0.0, 36.442008], [-0.0533, -0.0, 44.302723], [2.82709, 2.8415, 28.581293], [2.807645, 2.8415, 36.442008], [2.7882, 2.8415, 44.302723], [2.857697, 0.001275, 26.612273], [2.838252, 0.001275, 34.472988], [2.818807, 0.001275, 42.333703], [5.647704, 2.842775, 26.619955], [5.628259, 2.842775, 34.48067], [5.608814, 2.842775, 42.341385], [2.815927, 5.681725, 22.689597], [2.796482, 5.681725, 30.550312], [2.777037, 5.681725, 38.411027], [2.757592, 5.681725, 46.271742], [0.006475, 2.840225, 30.54263], [-0.01297, 2.840225, 38.403345], [-0.032415, 2.840225, 46.26406]]}, "structure_after_relaxing_A": {"symbols": ["O", "O", "O", "O", "O", "O", "O", "O", "O", "O", "O", "O", "O", "O", "O", "O", "O", "O", "O", "O", "O", "O", "O", "O", "O", "O", "O", "O", "O", "O", "O", "O", "O", "Hf", "Hf", "Hf", "Ti", "Ti", "Ti", "Ti", "Ti", "Hf", "Hf", "Hf", "Ba", "Ba", "Ba", "Ba", "Ba", "Ba", "Ba", "Ba", "Ba", "Ba", "Ba", "O", "O", "O", "O", "O", "O", "O", "O", "O", "O", "O", "O", "O", "O", "O", "O", "O", "O", "O", "O", "O", "O", "O", "O", "O", "O", "O", "O", "O", "O", "O", "O", "O", "O", "O", "O", "O", "O", "O", "Hf", "Hf", "Hf", "Ge", "Ge", "Ge", "Ge", "Ge", "Ge", "Ge", "Hf", "Hf", "Hf", "Pb", "Pb", "Pb", "Pb", "Pb", "Pb", "Pb", "Pb", "Pb", "Pb", "Pb", "Pb", "Pb"], "cell": [[5.683, 0.0, 0.0], [0.0, 5.683, 0.0], [-0.063023, 0.0, 48.23308]], "positions": [[1.425555, 1.478657, 48.242885], [1.460297, 1.460181, 8.249341], [1.459701, 1.459727, 16.491755], [4.222878, 1.46024, 8.249393], [4.22227, 1.462087, 16.499643], [1.425206, 4.201463, 48.242838], [1.460248, 4.22276, 8.249339], [1.457281, 4.221001, 16.491886], [4.222829, 4.222819, 8.249392], [4.219774, 4.223526, 16.499783], [0.02352, -0.000829, 2.111877], [0.000128, 7e-06, 10.355423], [0.008967, 0.000191, 18.594852], [2.828312, 2.840682, 1.99434], [2.84153, 2.841507, 10.267992], [2.82693, 2.841339, 18.520198], [1.386726, 1.38208, 4.132312], [1.38141, 1.38126, 12.374076], [1.383672, 1.375451, 20.627853], [4.305864, 1.3818, 4.119312], [4.301829, 1.381319, 12.374024], [4.303207, 1.389268, 20.586608], [1.387403, 4.301432, 4.132032], [1.381361, 4.301681, 12.374075], [1.373278, 4.296771, 20.626106], [4.306441, 4.300481, 4.119114], [4.30178, 4.30174, 12.374022], [4.292872, 4.303851, 20.587192], [-0.000648, 5.683241, 6.143209], [6.1e-05, 5.682993, 14.392675], [2.846363, 2.841896, 6.220408], [2.841659, 2.841493, 14.480106], [2.884299, 2.842144, 22.725254], [0.008618, -0.001447, 0.017569], [6.3e-05, 0.0, 8.249366], [-0.000871, 8e-05, 16.494513], [2.841563, 2.8415, 8.249366], [2.838111, 2.841535, 16.498001], [0.007268, 2.1e-05, 4.125513], [9.5e-05, 0.0, 12.374049], [-0.004847, -0.000193, 20.604785], [2.845508, 2.841518, 4.116787], [2.841595, 2.8415, 12.374049], [2.839935, 2.841284, 20.624045], [2.850698, -0.00078, 2.065141], [2.841588, 4e-06, 10.311706], [2.839187, 0.0001, 18.564627], [0.007293, 2.840743, 2.065278], [6.9e-05, 2.841504, 10.311709], [-0.004526, 2.841673, 18.550458], [2.843932, 5.683214, 6.183711], [2.841601, 5.682996, 14.436392], [0.002455, 2.841761, 6.183705], [0.00012, 2.841496, 14.436389], [0.001157, 2.841286, 22.63471], [1.490475, 1.463507, 24.584172], [1.454849, 1.47791, 32.386278], [1.446693, 1.469459, 40.26914], [4.194814, 1.472083, 24.692461], [4.176788, 1.474906, 32.636685], [4.169014, 1.484501, 40.488464], [4.214583, 1.475394, 0.071215], [1.490397, 4.219173, 24.584748], [1.457946, 4.208094, 32.386615], [1.431399, 4.198205, 40.267375], [4.195006, 4.210463, 24.693367], [4.179885, 4.20509, 32.637022], [4.152567, 4.214614, 40.487179], [4.213804, 4.205907, 0.07107], [0.104656, 5.683139, 26.713696], [0.130191, 5.6824, 34.567815], [0.064002, 5.683691, 42.436345], [2.7397, 2.840488, 26.518914], [2.653321, 2.8409, 34.385843], [2.671025, 2.840432, 42.259088], [1.346507, 1.368158, 28.679098], [1.325566, 1.366594, 36.567043], [1.299905, 1.371666, 44.396911], [4.315799, 1.371123, 28.483089], [4.286626, 1.36359, 36.316635], [4.259834, 1.355971, 44.242653], [1.345518, 4.313972, 28.678666], [1.328663, 4.31941, 36.56738], [1.31581, 4.326221, 44.398165], [4.314762, 4.313073, 28.482754], [4.289723, 4.316406, 36.316972], [4.274833, 4.311094, 44.243421], [5.603773, -0.000454, 22.590601], [5.529295, 0.000185, 30.457159], [5.485098, 0.0006, 38.3162], [5.530136, -0.001085, 46.194243], [2.968866, 2.841902, 30.637318], [2.961968, 2.8421, 38.498173], [2.863482, 2.840214, 46.38828], [0.012885, 1.8e-05, 24.657637], [-0.024133, 0.0, 32.51165], [-0.04642, -0.000499, 40.376327], [2.830581, 2.841507, 24.632512], [2.817367, 2.8415, 32.51165], [2.803282, 2.841876, 40.37848], [2.858348, 2.840049, 0.049614], [-0.018474, 7.4e-05, 28.584699], [-0.033855, 0.0, 36.442008], [-0.043239, -0.00101, 44.315539], [2.839211, 2.841595, 28.578439], [2.807645, 2.8415, 36.442008], [2.772149, 2.841257, 44.323835], [2.841361, 0.001109, 26.572837], [2.838252, 0.001275, 34.472988], [2.817515, 0.001719, 42.347411], [5.657524, 2.842264, 26.656213], [5.628259, 2.842775, 34.48067], [5.605845, 2.838684, 42.356417], [2.879262, 5.682439, 22.664052], [2.793204, 5.682512, 30.547435], [2.777037, 5.681725, 38.411027], [2.812171, 5.682294, 46.292779], [0.010976, 2.840843, 30.54286], [-0.01297, 2.840225, 38.403345], [-0.058569, 2.840149, 46.291254]]}}, "run_times": ["r²SCAN relaxation of a strained layer in the DFT code, 4 runs (20 atoms): 54 to 156 s each on 16 vCPUs (AMD EPYC, Intel Xeon).", "r²SCAN bands and permittivity of a strained layer in the DFT code (20 atoms): 79 s on 16 vCPUs (AMD EPYC).", "r²SCAN, HSE06, dielectric-dependent hybrid and spin–orbit levels of a strained layer in the DFT code, 2 runs (20 atoms): 132 to 313 s each on 16 vCPUs (AMD EPYC, Intel Xeon).", "r²SCAN bands and permittivity of a strained layer in the DFT code (20 atoms): 769 s on 16 vCPUs (Intel Xeon).", "r²SCAN relaxation of the superlattice (120 atoms): 390 s on 16 vCPUs (Intel Xeon)."]}